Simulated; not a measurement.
{"formula": "Hf3IrC", "space_group": "Cmcm", "property": "optical response and colour of a metal", "method": {"name": "r²SCAN", "program": "dft", "known_error": "In our tests on 21 metals, its reflectance near 633 nm missed the measured one by 4 percentage points in the median, but by 19 to 28 in copper, TiN and AuAl₂, and in an earlier test by 38 in VN."}, "notes": ["The spectrum is that of independent particles, without local fields or spin–orbit coupling. The free electrons' damping isn't calculated, but taken as 0.1 eV. The transitions between bands are smeared by 0.1 eV, and their lifetimes, which would smooth peaks and dips, are left out.", "A reflectance is a flat surface's at normal incidence, and the colour is that of its mirror reflection in daylight. They and ε are means over polarisations. The film is free-standing and has that mean ε, and the sunlight is AM1.5G. The sphere is far smaller than the wavelength, and a value for a range is a mean over photon energy.", "The lowest plasmon is taken as the first energy at which ε₁ rises through zero with an ε₂ under 2, or under 5 if that zero is sharp. The strongest peak of energy loss can lie far higher. Over 8 eV ε₁ often grazes zero, so the plasmon can be many eV wide, and another zero could have counted. Its energy hasn't been tested against measurement."], "values": {"unscreened_plasma_energy_of_free_electrons_eV": 2.72, "least_unscreened_plasma_energy_over_polarisations_eV": 1.93, "polarisation_of_plasmon_and_onset": "along a", "lowest_plasmon_eV": 16.11, "interband_onset_eV": null, "reflectance_percent": {"450 nm": 46, "550 nm": 50, "633 nm": 53, "650 nm": 54}, "permittivity_at_633_nm": {"ε1": -0.26, "ε2": 20}, "interband_ε2": {"0.5 eV": 55, "0.75 eV": 48, "1 eV": 32, "1.25 eV": 31, "1.5 eV": 25, "2 eV": 19, "3 eV": 12, "5 eV": 10}, "plasmonic_quality_−ε1/ε2_at_633_nm": 0.01, "colour_CIELAB": {"L*": 76, "a*": 1, "b*": 4, "C*": 5}, "sunlight_absorbed_by_an_opaque_piece_percent": 45, "daylight_through_a_10_nm_film_percent": 27, "width_of_hyperbolic_range_eV": 0.0, "absorption_of_a_small_sphere_in_water_um2_per_um3": {"400 to 700 nm": 16, "700 to 1350 nm": 5.0}, "mean_interband_ε2_from_800_to_2500_nm": 38}, "structure": {"cell": {"a": 3.282, "b": 11.584, "c": 8.823}, "sites": [["Hf", "4c", 0, 0.0579, 0.25], ["Hf", "8f", 0, 0.3698, 0.0591], ["Ir", "4c", 0, 0.7447, 0.25], ["C", "4a", 0, 0, 0]], "relaxed_in": "r²SCAN", "starting_structure": "a calculated one from the Open Quantum Materials Database"}, "ground_state": {"method": "r²SCAN", "program": "dft", "energy_above_hull_meV_per_atom": 37, "magnetic_order": "none"}, "notes_on_the_results": {"notes": ["The free electrons' plasma energy is 2.72 eV (3.8 along a, 1.9 along b and 2.1 along c). The plasmon is given for light polarised along a, where the crystal conducts best. That polarisation's ε₁ first rises through zero at 0.81 eV, but with an ε₂ of 40 that is too damped to count as a plasmon. The lowest zero that is sharp, or has little loss, is the plasmon at 16.11 eV.", "For light polarised along a, the ε₂ of the transitions between bands is already over 1 at 0.3 eV, the lowest energy that is looked at, so no onset is given. A clear window, in which it stays under 1 just above the plasmon, is looked for only where the plasmon lies under 5 eV.", "At 633 nm, by axis, ε is −3.5 + 25i along a, 2.2 + 16i along b and 0.47 + 19i along c. Depending on the polarisation, it reflects 60% along a, 48% along b and 52% along c, a contrast of 12 points.", "The absorption of a small sphere of it in water has no strong, clear peak between 0.5 and 5 eV, but rises to 42 μm² per μm³ by 5 eV. The sphere's plasmon needs ε₁ near −3.5 and a small ε₂.", "From 1.24 eV to 3.35 eV, ε₁ is negative for one polarisation and positive for another, and that is the widest of several such stretches. But to count as hyperbolic it has to be larger in size than ε₂ in both, and no such range is 0.05 eV wide. Within that stretch it comes nearest at 2.40 eV, where ε is −5.9 + 16i along a, 4.7 + 14i along b and 2.0 + 16i along c."]}, "run_times": {"this_property": ["r²SCAN single point with independent-particle optics (10 atoms, 432 k-points, 216-point k-mesh for the optics, 191 bands, k·p interpolation between the k-points): 3.4 min on 4 vCPUs (Intel Xeon)."]}}